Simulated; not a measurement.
{"formula": "Fe5(PO4)4", "space_group": "P-1", "property": "band gap and magnetic moments under pressure", "method": {"name": "r²SCAN+U (U = 2.5 eV on Fe), from cells of slightly less and more volume with the shape and atoms relaxed, at 0 K", "program": "dft", "known_error": "In our tests of r²SCAN on nine mostly stiff crystals without moments, the gap's dE/d ln V was on average 1.0 eV from the measured one and its dE/dP 7 meV per GPa, though a soft crystal's error per GPa can be many times that, and those tests say nothing of a magnet's slopes."}, "notes": ["The remaining notes are on the crystal's structure and ground state.", "In our tests on oxides, the gap in r²SCAN with a U missed measured ones by 0.5 eV on average, and was about as often too wide as too narrow.", "r²SCAN+U can choose the wrong magnetic order, or give one to a crystal that really has none."], "caution": "Some of these results are doubtful; see the notes after them.", "values": {"gap_slope_with_pressure_meV_per_GPa": -6.7, "gap_slope_with_log_volume_eV": 0.49, "least_direct_gap_slope_with_log_volume_eV": 0.43, "log_moment_slope_with_log_volume": 0.02, "hydrostatic_bulk_modulus_GPa": 73.2}, "structure": {"cell": {"a": 5.126, "b": 7.943, "c": 8.26, "alpha": 111.87, "beta": 91.4, "gamma": 101.01}, "sites": [["Fe", "1a", 0, 0, 0], ["Fe", "2i", 0.1069, 0.2432, 0.7712], ["Fe", "2i", 0.3506, 0.5827, 0.3339], ["P", "2i", 0.1444, 0.2029, 0.4316], ["P", "2i", 0.3615, 0.6949, 0.9791], ["O", "2i", 0.0634, 0.0194, 0.2705], ["O", "2i", 0.0877, 0.751, 0.4564], ["O", "2i", 0.2147, 0.6626, 0.1329], ["O", "2i", 0.2349, 0.8208, 0.9198], ["O", "2i", 0.2759, 0.3556, 0.3752], ["O", "2i", 0.3328, 0.502, 0.8288], ["O", "2i", 0.3363, 0.2243, 0.9588], ["O", "2i", 0.34, 0.1806, 0.5675]], "relaxed_in": "r²SCAN+U (U = 2.5 eV on Fe)", "starting_structure": "a calculated one from the Materials Project"}, "ground_state": {"method": "r²SCAN+U", "program": "dft", "energy_above_hull_meV_per_atom": 20, "band_gap_eV": 1.12, "magnetic_order": "antiferromagnetic"}, "notes_on_the_results": {"notes": ["With 2% less and more volume (steps of 0.02 in ln V), and the shape and atoms relaxed, in the same magnetic order, the pressure changes by +1.48 and −1.44 GPa, which is a bulk modulus of 73.2 GPa. Each 1% of volume changes a by 0.41%, b by 0.19% and c by 0.54%, and the angles too.", "The r²SCAN+U gap changes by −10 meV when squeezed and by +10 meV when stretched, so dE/d ln V is 0.49 eV and dE/dP is −6.7 meV per GPa.", "The least direct gap changes by −9 meV when squeezed and by +8 meV when stretched, so its dE/d ln V is 0.43 eV and its dE/dP is −5.9 meV per GPa.", "The integral of the spin density's size, which is 0.86 μB per atom, changes by −0.03% when squeezed and by +0.04% when stretched, so d ln m/d ln V is 0.02.", "A slope of under 1 eV in the volume is within the method's error, so even its sign is unsure."]}, "run_times": {"this_property": ["r²SCAN+U relaxation in a fixed cell, 11 runs (50 atoms, 75 k-points, spin-polarised): from 2.1 min (2 steps) to 7.7 min (6 steps) on 16 vCPUs (AMD EPYC), summing to 55 min.", "r²SCAN+U single point with band energies, 3 runs (50 atoms, 75 k-points, bands at 38 k-points, spin-polarised): 88 s to 2.1 min each on 16 vCPUs (AMD EPYC), summing to 5.1 min.", "Together these used 16 vCPU-hours."]}}